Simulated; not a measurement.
{"step": "CH3NH* → CH2NH* + H*", "face": "Mo₃Si(110)", "about": "Part of a network of reactions for the thermal atomic layer deposition of Mo3Si on itself. The slab was cut from the crystal at rev-vdW-DF2's lattice (a = 4.891 Å), and is 6.7 Å thick, with its lowest 44% of atoms held and Si outermost. In rev-vdW-DF2 it had the lowest surface energy of 15 endings of 5 low-index faces that aren't polar, each in its smallest cell, at chemical potentials midway between those of the film's equilibria with its two neighbouring solids. In rev-vdW-DF2's tests of this slab with Cl, CO and an adatom, a finer k-mesh than the energies' moved an energy of adsorption by up to 0.008 eV (0.5%), a wider cell (where the site was the same) by 0.005 eV (0.3%), and more held layers by 0.05 eV (3.1%), where the percentages are of those energies' mean size.", "method": "Plane-wave PAW DFT in our DFT code. rev-vdW-DF2 made the structures and vibrations, from starts that learned potentials proposed, and r²SCAN+rVV10, optB88-vdW and RPBE are single points on those structures. optB88-vdW is close kin to rev-vdW-DF2, so their agreement shows little, and RPBE has no dispersion, so it binds large fragments too weakly. A star marks what is adsorbed. Each fragment is alone in its cell on a clean face, where a film that grows is crowded and rough. Energies are electronic, with no zero-point energy unless they say so. The slab is Mo48Si24, with its lowest 32 atoms held, in a cell of 1.35 nm² by 22.5 Å, with a dipole correction. Its k-mesh is 2×2 shifted for structures and 3×3 shifted for energies, which are extrapolated from a Gaussian smearing of 0.2 eV. Each energy had a search for lower electronic states. rev-vdW-DF2's also tested for a magnet, and the other methods have spin only where it found one. Wavenumbers are with the slab held still, so by the reduced mass the stretch of a bond to one of its atoms is too low, by up to about half where that atom is much the lighter. Reactants and products are each at their lowest found, and apart, from runs that aren't among those timed here. Atoms count as bonded within 1.22 times the sum of their covalent radii plus 0.1 Å, and hollows of different stacking aren't told apart.", "search": "The learned potential PET-MAD began 18 scans and 40 guesses with the bonds half made, and refined the lowest, which it also tried at 24 other places. Another learned potential climbed from 32 copies of the lowest tops. DFT tried 3 of the lowest paths, and a lower one may exist. Moves between sites and conformers are taken to be faster than the step. One calculator jumped between all these structures, which is the likely cause of any warning on its trajectory's energy.", "known_errors": ["Against 15 barriers of small molecules on Ru, Rh, Ir and NiAl, derived from measurements (three are those of functionals that match molecular beams, one of them RPBE), the mean absolute error was 0.41 eV (46% of the mean size) in rev-vdW-DF2, 0.50 (55%) in r²SCAN+rVV10, 0.35 (39%) in optB88-vdW and 0.16 (18%) in RPBE. On average rev-vdW-DF2 put the 7 from the gas 0.56 eV (77%) too low, the 5 splittings on the surface 0.29 eV (31%) too low and the 3 recombinations 0.28 eV (22%) too high. In rev-vdW-DF2, 29 differences between them of over 0.2 eV (0.87 on average) were 58% off, and 86% had the right sign. So rev-vdW-DF2 missed our pass mark (0.2 eV and 25%, with differences under 50% off and 85% right in sign). RPBE met it. Trends between faces are barely tested. No measured case had a halogen, a precursor or a large ligand, or was on Mo or a silicide.", "A random 162 steps were searched again on PET-MAD alone, about three times as hard and from another seed. In rev-vdW-DF2 its top was over 0.1 eV lower (about 14% of a typical barrier) in 24, and that much higher in 11. Only 10 of the lower ones were converged saddles that lead to the products, and those were at most 0.5 eV lower.", "As a test of the program alone, VASP made r²SCAN+rVV10 single points on the same structures for 1099 steps of smaller fragments without spin. Its barriers differed from our DFT code's by a mean 0.004 eV (0.6% of their mean size), and by at most 0.03."], "outcome": "The top is a saddle that was converged on DFT's forces, with a negative curvature along its mode. DFT relaxations from its two sides gave the structures before and after it. Those could stop at 0.05 eV/Å, so either may be a shelf and no true minimum.", "top_above_the_reactants_eV": {"rev-vdW-DF2": 1.06, "r²SCAN+rVV10": 1.12, "optB88-vdW": 1.15, "RPBE": 1.21, "range": "0.15 eV, 13% of their mean size (0.09 eV without RPBE)"}, "reaction_energy_eV": {"rev-vdW-DF2": 0.64, "r²SCAN+rVV10": 0.7, "optB88-vdW": 0.73, "RPBE": 0.84, "range": "0.20 eV, 27% of their mean size (0.09 eV without RPBE)", "signs": "agree"}, "rates": {"about": "By transition-state theory, at kT/h over the highest in free energy of the top and the two sides, with no tunnelling, diffusion or count of equivalent paths. Where two fragments meet, a constant is per site, and is to be multiplied by both coverages. The adsorbate's atoms vibrate harmonically on a rigid slab, with imaginary modes and those under 50 cm⁻¹ raised to that, which understates the entropy of what is loosely bound.", "°C": [200, 300, 400], "forward": {"rev-vdW-DF2_zero_point_change_to_the_top_eV": -0.16, "rev-vdW-DF2_prefactor_over_the_top_at_300_°C_per_s": "2.1e+12", "log10_rate_constant_per_s": {"rev-vdW-DF2": [2.6, 4.4, 5.6], "r²SCAN+rVV10": [2.0, 3.8, 5.1], "optB88-vdW": [1.7, 3.6, 4.9], "RPBE": [1.1, 3.1, 4.5], "range": [1.5, 1.3, 1.1], "range_without_RPBE": [0.9, 0.8, 0.7]}}, "backward": {"rev-vdW-DF2_zero_point_change_to_the_top_eV": -0.04, "rev-vdW-DF2_prefactor_over_the_top_at_300_°C_per_s": "1.1e+13", "log10_rate_constant_per_s": {"rev-vdW-DF2": [8.9, 9.7, 10.3], "r²SCAN+rVV10": [8.9, 9.7, 10.2], "optB88-vdW": [8.9, 9.6, 10.2], "RPBE": [9.5, 10.2, 10.6], "range": [0.6, 0.6, 0.4], "range_without_RPBE": [0.0, 0.1, 0.1]}}}, "in_rev-vdW-DF2": {"apart": {"CH3NH*": "N to 1 Mo and 1 Si", "CH2NH*": "C to 1 Mo; N to 1 Mo and 1 Si", "H*": "H to 3 Mo"}, "along_the_path": {"before": {"eV_against_the_top_on_the_structures_mesh": -1.08, "parting_C1–H3_Å": 1.1, "bonded": "N to 1 Mo and 1 Si"}, "top": {"eV_against_the_top_on_the_structures_mesh": 0.0, "parting_C1–H3_Å": 1.63, "bonded": "C to 1 Mo; H to 1 Mo; N to 1 Mo and 1 Si"}, "after": {"eV_against_the_top_on_the_structures_mesh": -0.24, "parting_C1–H3_Å": 2.27, "bonded": "C to 1 Mo; H to 1 Mo and 1 Si; N to 1 Mo and 1 Si"}}, "at_the_top": {"bonds_to_the_slab_Å": {"C1–Mo(s)": [2.3], "H3–Mo(s)": [1.78], "N5–Si(s)": [1.83], "N5–Mo(s)": [2.27]}, "own_bonds_Å": {"C1–H2": 1.1, "C1–H4": 1.09, "C1–N5": 1.41, "N5–H6": 1.03}, "bader_charge_e": -0.85, "bader_charges_e": {"C1": 0.23, "H2": 0.05, "H3": -0.16, "H4": 0.06, "N5": -1.43, "H6": 0.39}, "work_function_eV": {"clean": 4.7, "with_it": 4.28}, "d_band_centre_of_the_bonded_atoms_when_clean_eV": -0.28, "largest_move_of_a_slab_atom_Å": 0.26, "wavenumbers_cm-1": "874i 162 260 303 450 470 503 718 826 1042 1091 1143 1316 1419 1705 2993 3084 3293", "structure_Å": "C1 0.00 0.00 1.91; H2 0.77 0.03 2.69; H3 1.10 -0.93 1.14; H4 -0.92 -0.49 2.23; N5 -0.16 1.22 1.23; H6 0.61 1.89 1.35; Mo(s) 0.31 -0.34 -0.34; Si(s) -1.47 1.69 0.04"}}, "run_times": ["a search for a fragment's poses with the learned potential PET-MAD (78 atoms): 229 s on 16 vCPUs (AMD EPYC).", "a search for a step's saddles with the learned potential PET-MAD (78 atoms): 1,023 s on 16 vCPUs (AMD EPYC).", "rev-vdW-DF2 search for a saddle and its ends in our DFT code, with the learned potential PET-MAD choosing the steps (78 atoms): 2,152 s on 16 vCPUs (Intel Xeon).", "rev-vdW-DF2 relaxation of a slab in our DFT code (72 atoms): 31 s on 16 vCPUs (AMD EPYC).", "rev-vdW-DF2 single point on a slab in our DFT code, with a search for lower electronic states, 3 runs (72 to 78 atoms): 19 to 1,359 s each on 16 vCPUs (AMD EPYC, Intel Xeon).", "r²SCAN+rVV10 single point on a slab in our DFT code, with a search for lower electronic states, 2 runs (72 to 78 atoms): 95 to 168 s each on 16 vCPUs (AMD EPYC).", "optB88-vdW single point on a slab in our DFT code, with a search for lower electronic states, 2 runs (72 to 78 atoms): 30 to 38 s each on 16 vCPUs (AMD EPYC).", "RPBE single point on a slab in our DFT code, with a search for lower electronic states, 2 runs (72 to 78 atoms): 39 to 40 s each on 16 vCPUs (AMD EPYC).", "searches for saddles and their ends with a learned potential, and not DFT (78 atoms): 18 s on one shared H100.", "rev-vdW-DF2 force constants of an adsorbate by finite differences in our DFT code (78 atoms): 434 s on 16 vCPUs (AMD EPYC)."]}